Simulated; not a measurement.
{"formula": "ZrNbC2", "space_group": "R-3m", "property": "phonon-limited electrical resistivity", "method": {"name": "Harmonic phonons and their coupling to the electrons by linear response in r²SCAN, without spin–orbit coupling, and then the Boltzmann equation, whose result our own script scales to the converged plasma energy", "program": "dft", "known_error": "In our tests it gave 0.35 to 1.6 times the measured resistivities of 37 compounds, and typically 0.85 times."}, "notes": ["The mesh of phonons stands for a supercell 13 Å wide. The electrons' smearing of 0.4 eV, with which the phonons were calculated, can hide a weak charge-density wave. For the sums over the Fermi surface, the phonons and their coupling were interpolated onto a much denser mesh.", "The resistivity that is given without an axis is the inverse of the conductivity's mean over directions, the mean free path is a mean too, and the plasma energy a root mean square.", "The mean free path isn't scaled to the converged plasma energy, and its convergence with the mesh for the Fermi surface wasn't checked. With an eighth of the points on the mesh for the Fermi surface, the resistivity comes out within 1%, and the wire's differs by under 1%. The full mesh's density of states is within 3% of the converged one. The phonons' own mesh wasn't refined.", "In our tests on 20 superconductors, λ in r²SCAN was typically 1.5 times the value inferred from experiment."], "structure": {"cell": {"a": 3.24, "c": 15.938}, "sites": [["Zr", "3a", 0, 0, 0], ["Nb", "3b", 0, 0, 0.5], ["C", "6c", 0, 0, 0.2461]], "relaxed_in": "r²SCAN", "starting_structure": "a calculated one from the Materials Project"}, "values": {"resistivity_300K_microohm_cm": 23, "resistivity_by_axis_300K_microohm_cm": {"a": 24, "c": 20}, "resistivity_rise_300K_percent_per_K": 0.45, "resistivity_77K_microohm_cm": 2.1, "resistivity_of_8nm_wire_along_best_of_three_axes_300K_microohm_cm": 35, "current_weighted_mean_free_path_300K_nm": 5.0, "drude_lifetime_300K_fs": 6.6, "electronic_thermal_conductivity_by_wiedemann_franz_300K_W_per_m_K": 32, "plasma_energy_eV": 5.7, "plasma_energy_by_axis_eV": {"a": 5.6, "c": 6.0}, "root_mean_square_fermi_speed_1e6_m_per_s": 0.7, "states_of_both_spins_at_fermi_level_per_eV_per_atom": 0.3, "electron_phonon_coupling_lambda": 0.64, "transport_electron_phonon_coupling": 0.78, "phonon_energy_below_which_half_of_the_transport_coupling_lies_meV": 26, "phonon_energy_below_which_half_of_the_resistivity_at_77K_lies_meV": 19}, "measured": ["Measured on Zr0.5Nb0.5C (alloy, Fm-3m): resistivity 68 μΩ cm (before irradiation)."], "ground_state": {"method": "r²SCAN", "program": "dft", "energy_above_hull_meV_per_atom": 0, "magnetic_order": "none"}, "notes_on_the_results": {"notes": ["In μΩ cm, the resistivity is 1207 times the transport coupling, λ_tr, over the square of the plasma energy in eV, times 0.81 for how fully 300 K excites the phonons, and times 0.97 for the rest: the current favours the states that scatter least, and the bands change within kT of the Fermi level. The rise with temperature and the value at 77 K are by Ziman's formula, which at 77 K lay 10 to 80% above the full Boltzmann equation in our tests.", "The wire is a square one along c, the best of three directions at right angles, whose walls scatter every electron diffusely. Wires in other directions may differ: in our two tests on cubic metals, they gave up to 7% more in NiAl, and about twice as much in ReO₃."]}, "run_times": {"this_property": ["r²SCAN single point (4 atoms, 196 k-points): 10 s on 4 vCPUs (AMD EPYC 7R43).", "r²SCAN relaxation, 2 runs (4 atoms): 8 s (864 k-points, 4 steps) and 16 s (4,000 k-points, 3 steps) on 4 vCPUs (Intel Xeon 6975P-C).", "r²SCAN DFPT electron–phonon coupling with its ground state, Boltzmann resistivity and Eliashberg equations (4 atoms, 864 k-points, 32-point q-mesh, 16,384-point fine k- and q-mesh): 15 min on 16 vCPUs (AMD EPYC).", "Together these used 4.1 vCPU-hours."]}}